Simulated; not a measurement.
{"formula": "CaAuBi", "space_group": "F-43m", "property": "shifts of the vibrations at Γ with pressure", "method": {"name": "harmonic modes at Γ, from force constants by displacements in r²SCAN+rVV10, in cells with 2% less and more volume, with the shape and atoms relaxed", "program": "The DFT code, with our own scripts for the modes and their slopes", "known_error": "In our only test on a metal, Sb, the slope was nearly twice the measured one, while in 14 insulators without moments, half of 62 measured slopes, all under 10 cm⁻¹ per GPa, were met within 0.4."}, "notes": ["A Grüneisen parameter is −d ln ν/d ln V, and a slope is that times the frequency over the bulk modulus, both at zero pressure and 0 K.", "In our tests, two codes' Grüneisen parameters differed by up to 0.15 for lines above 170 cm⁻¹, and mostly by up to 0.4 for those from 90 to 150, and none under 90 was compared. For a line near 90 cm⁻¹ that pressure softens fast, they were −5.9 and −4.4.", "In our tests on 20 non-magnetic metals in r²SCAN, 1.5 times the k-points along each axis changed the highest line's Grüneisen parameter by 3% or less in 18, and by 10 and 14% in the other two.", "The k-points can move a metal's low modes far: in our tests a denser mesh raised one by half in one metal, and made a large imaginary one real in another.", "The vibrations are calculated without spin–orbit coupling, which can shift them with such heavy atoms."], "caution": "Some of these results are doubtful; see the notes after them.", "structure": {"cell": {"a": 6.866}, "sites": [["Ca", "4a", 0, 0, 0], ["Au", "4c", 0.25, 0.25, 0.25], ["Bi", "4b", 0.5, 0.5, 0.5]], "relaxed_in": "r²SCAN+rVV10", "starting_structure": "a measured one from the Crystallography Open Database"}, "values": {"highest_mode_slope_cm-1_per_GPa": 5.3, "highest_mode_gruneisen_parameter": 1.79, "least_gruneisen_parameter_of_modes_from_50_cm-1": 1.79, "modes": [{"frequency_cm-1": 90, "symmetry": "T2", "allowed_in": "Raman and infrared", "gruneisen_parameter": 2.6, "slope_cm-1_per_GPa": 3.8, "kinetic_energy_and_motion": "Au 51%, Bi 49%; stretches Au–Bi"}, {"frequency_cm-1": 182, "symmetry": "T2", "allowed_in": "Raman and infrared", "gruneisen_parameter": 1.79, "slope_cm-1_per_GPa": 5.3, "kinetic_energy_and_motion": "Ca 91%"}], "bulk_modulus_GPa": 61}, "ground_state": {"method": "r²SCAN+rVV10", "program": "dft", "energy_above_hull_meV_per_atom": 0, "magnetic_order": "none"}, "notes_on_the_results": {"notes": ["If it's really a metal, free electrons largely hide the infrared lines.", "A separate calculation of its harmonic spectrum, by frozen waves, found no imaginary mode at its own wavevectors.", "The remaining notes are on the crystal's structure and ground state.", "Learned potentials relaxed some other structures of this formula and put them higher, and DFT didn't calculate them, so one may still be lower."]}, "run_times": {"this_property": ["r²SCAN+rVV10 relaxation in a fixed cell, 3 runs (3 atoms, 14×14×14 k-mesh, 1 step): 18 to 19 s each on 4 vCPUs (Intel Xeon), summing to 56 s.", "r²SCAN+rVV10 finite-difference Γ-point phonons with their ground state, 3 runs (3 atoms, 14×14×14 k-mesh): 34 to 37 s each on 16 vCPUs (AMD EPYC), summing to 1.8 min.", "Together these used 32 vCPU-minutes."]}}